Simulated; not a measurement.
{"formula": "LiHgI", "space_group": "Cmcm", "property": "relaxed structure and formation energy", "method": {"name": "r²SCAN+rVV10", "program": "our DFT code"}, "notes": ["A learned potential took the relaxation's first steps, and DFT finished it. No distortion of lower symmetry was looked for, except any that an order of spins or orbitals brings, so the crystal may be unstable against one.", "The values with spin–orbit coupling rest on a further run, with no atom moved. All the others leave it out. In our tests on six compounds, our DFT code and VASP differed by 0.01 eV per atom on average in the coupling's effect on the formation energy.", "The hull is built from a list of measured and predicted phases of these elements, in the same method. Most of those were relaxed by a learned potential and then loosely by DFT, which in a few left the potential's cell as it was.", "The formation energy is relative to bcc Li, solid Hg and solid I₂.", "Our list of phases has no other structure of this formula, so none was compared.", "The gap in r²SCAN+rVV10 is typically 20 to 30% too narrow, by our tests."], "caution": "Some of these results are doubtful; see the notes after them.", "values": {"formation_energy_eV_per_atom": -0.732, "energy_above_hull_meV_per_atom": 178, "cohesive_energy_eV_per_atom": 2.0, "band_gap_eV": 1.46, "gap_is_direct": true, "least_direct_gap_eV": 1.46, "density_g_per_cm3": 5.35, "volume_Å3_per_atom": 34.63, "magnetic_order": "none", "formation_energy_with_spin_orbit_eV_per_atom": -0.701, "band_gap_with_spin_orbit_eV": 1.4, "least_direct_gap_with_spin_orbit_eV": 1.4, "dimensions_of_bonding": 3, "is_polar": false, "nearest_neighbours_Å": {"Li–I": 2.75, "Li–Hg": 3.09}, "neighbours": {"Li": "4 I (2 at 2.75 and 2 at 2.90 Å) and 1 Hg at 3.09 Å [LiI₄, with angles of 97, 101 and 157°]", "Hg": "1 Li at 3.09 Å and 2 Hg at 3.11 Å", "I": "4 Li (2 at 2.75 and 2 at 2.90 Å)"}, "shortest_distances_of_other_pairs_Å": {"Li–Li": 3.74}, "lowest_mixture_of_other_formulas": [{"formula": "LiI", "space_group": "Fm-3m", "share_of_atoms": 0.667, "formation_energy_eV_per_atom": -1.365, "structure_is_from": "the Materials Project"}, {"formula": "Hg", "share_of_atoms": 0.333}], "energy_above_that_mixture_meV_per_atom": 178}, "structure": {"cell": {"a": 4.238, "b": 17.231, "c": 5.69}, "sites": [["Li", "4c", 0, 0.2155, 0.25], ["Hg", "4c", 0, 0.0363, 0.25], ["I", "4c", 0, 0.8174, 0.25]], "relaxed_in": "r²SCAN+rVV10", "before_relaxation": {"source": "a calculated one from the Alexandria database", "space_group": "Cmcm", "cell": {"a": 4.572, "b": 24.688, "c": 4.816}, "sites": [["Li", "4c", 0, 0.2463, 0.25], ["Hg", "4c", 0, 0.0495, 0.25], ["I", "4c", 0, 0.8098, 0.25]]}}, "notes_on_the_results": {"notes": ["The crystal's relaxation moved far from the starting structure.", "Through its 4 I, Li shares edges with 4 Li, and corners with 4 Li (Li–I–Li 101 to 157°). That count leaves out Hg.", "The crystal's strongest bonds, judged by their lengths, formed layers before its relaxation, and now form a three-dimensional network. A bond that joins them, Li–Hg, has shortened from 4.86 to 3.09 Å.", "No moments survive from a start with parallel spins.", "The band gap is direct, at a point near k = (0.5, 0, 0). Here k is in the reciprocal axes of the conventional cell."], "on_the_method": {"known_error": "On compounds with a large volume per atom in our tests, it missed measured formation enthalpies by 0.06 eV per atom and volumes by 1.7% on average. Its competing phases and elements may have used any of our builds. Put on one zero, their energies agreed within 0.13 meV per atom in nine of ten, but about one magnetic run in fifty ended in another state."}}, "run_times": {"relaxation_and_ground_state": ["The learned potential PET-MAD, first guess at the structure, which DFT may not use (6 atoms): 20 s on 4 vCPUs (Intel Xeon).", "Our DFT code, r²SCAN+rVV10 single point, 2 runs (6 atoms): 6 s (36 k-points) and 18 s (40 k-points, spin-polarised) on 4 vCPUs (Intel Xeon).", "Our DFT code, r²SCAN+rVV10 relaxation, 2 runs (6 atoms): 12 s (48 k-points, 4 steps) and 43 s (40 k-points, 13 steps) on 4 vCPUs (Intel Xeon).", "Our DFT code, r²SCAN+rVV10 relaxation (6 atoms, 216 k-points, 5 steps): 8 s on 16 vCPUs (Intel Xeon).", "Our DFT code, r²SCAN+rVV10 single point with band energies, 3 runs (6 atoms, 48 k-points): from 11 s (bands at 34 k-points) to 13 s (bands at 27 k-points) on 4 vCPUs (Intel Xeon), summing to 37 s.", "Our DFT code, r²SCAN+rVV10+SOC single point with band energies (6 atoms, 36 k-points, bands at 12 k-points): 9 s on 16 vCPUs (Intel Xeon).", "Together these used 14 vCPU-minutes."]}}